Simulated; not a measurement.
{"formula": "NaAlGe", "space_group": "P4/nmm", "property": "sound speeds, the Debye temperature, and rough estimates of the thermal conductivity", "method": {"name": "Christoffel's equation for sound, starting from the crystal as relaxed in rev-vdW-DF2", "program": "VASP 6.6.1", "run_in": "rev-vdW-DF2", "by_quantity": ["Debye temperature, longitudinal speed of sound, transverse speed of sound: rev-vdW-DF2, from the elastic constants"], "in_general": "The elastic constants, from strained cells in the ground state's own method, give the speeds and the Debye temperature. Cahill's model gives the conductivity of a glass, and Slack's formula a rough one for the crystal, with no scattering calculated and the anharmonicity guessed from Poisson's ratio. In our test on 51 measured crystals, with r²SCAN's elastic constants, Slack's was typically off by a factor of 2.6, either way. The ground state's own program gives the stresses. Our own scripts fit the elastic constants to them, and apply the published formulas."}, "values": {"longitudinal_sound_speed_of_a_polycrystal_in_km/s": 4.58, "shear_sound_speed_of_a_polycrystal_in_km/s": 2.62, "Debye_mean_of_the_sound_speeds_in_km/s": 2.9, "highest_sound_speed_in_any_direction_in_km/s": 5.04, "lowest_sound_speed_in_any_direction_in_km/s": 2.27, "acoustic_impedance_of_a_polycrystal_in_MRayl": 14.6, "Debye_temperature_from_the_elastic_constants_in_K": 312, "least_lattice_thermal_conductivity_at_300_K_by_Cahill's_model_in_W/(m_K)": 0.66, "lattice_thermal_conductivity_at_300_K_by_Slack's_formula_in_W/(m_K)": null}, "structure": {"origin_choice": 2, "cell": {"a": 4.166, "c": 7.364}, "sites": [["Na", "2c", 0.25, 0.25, 0.3621], ["Al", "2a", 0.75, 0.25, 0], ["Ge", "2c", 0.25, 0.25, 0.7837]], "relaxed_in": "rev-vdW-DF2", "starting_structure": "a measured one from the Crystallography Open Database"}, "notes_on_the_results": {"notes": ["Sound, from the elastic constants by VASP's rev-vdW-DF2: in a polycrystal 4.58 km/s lengthwise and 2.62 in shear, from a bulk modulus of 37.7 GPa, a shear modulus of 21.9 GPa and a density of 3.19 g/cm³. Its acoustic impedance is 14.6 MRayl.", "The three waves' speeds in km/s are 5.04, 2.52 and 2.27 along a; 4.47, 2.52 and 2.52 along c. Over all directions they range from 2.27 to 5.04.", "Debye temperature: 312 K, from a mean speed of 2.90 km/s, which is over the single crystal's directions and weights the slowest waves most.", "Cahill's model gives 0.66 W/(m K) at 300 K for the conductivity that its lattice would have as a glass, which is roughly the least that it could have.", "In rev-vdW-DF2 it is a metal, whose electrons carry and scatter heat, so Slack's estimate is left out."]}, "run_times": {"this_calculation": ["The learned potential PET-OMat, finite-difference Hessian to precondition DFT's relaxation, 4 runs (6 atoms): 8 to 11 s each on 4 vCPUs (Intel Xeon), summing to 37 s.", "VASP, rev-vdW-DF2 relaxation in a fixed cell for the elastic constants, 4 runs (6 atoms, 2,304 k-points): from 3.5 min (2 steps) to 9.7 min (3 steps) on 16 vCPUs (Intel Xeon), summing to 27 min.", "Together these used 7.3 vCPU-hours."]}}